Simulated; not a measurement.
{"title": "A matched pair for the selective deposition of Ru: Ru(dmbd)(CO)₃, with BuPO₃H₂ as the inhibitor, on Ru(0001) and on SiO₂", "precursor": "Ru(dmbd)(CO)₃ [tricarbonyl(2,3-dimethylbutadiene)ruthenium]", "inhibitor": "BuPO₃H₂ [butylphosphonic acid]", "co-reactant": "H₂ [hydrogen]", "series": ["Selective deposition: each precursor, after BuPO₃H₂ [butylphosphonic acid], on two surfaces. The first is bare Ru(0001), and the second is amorphous SiO₂ with 4.1 OH per nm²", "Selective deposition: Ru(dmbd)(CO)₃ [tricarbonyl(2,3-dimethylbutadiene)ruthenium], after each inhibitor, on two surfaces. The first is bare Ru(0001), and the second is amorphous SiO₂ with 4.1 OH per nm²"], "method": "Plane-wave PAW DFT, on periodic slabs. Learned potentials quenched any glass and proposed the poses and paths, and r²SCAN+rVV10 refined the lowest, so it gives the structures, bond lengths and charges. The other functionals' energies are single points on those structures, with hybrids only where the slab has a gap. A lower pose or path may exist, and only a few sorts of first reaction were searched. On a layer those were up to three sorts at what is left of the surface, and one attack on the inhibitor.", "known_errors": "Such calculations failed our test of whether they predict a measured selectivity. A kinetic rule, which we fixed beforehand, turned their energies into a call of growth on one surface, on the other, or with no selectivity. It was right for 22 of 50 published cases (44%), where always saying “no selectivity” is right for 25. Of the 25 selective cases it got 6 and had 3 backwards, and it called 9 of the other 25 selective. Where all the functionals agreed it was right for 19 of 38. On 24 further cases it got 11, as does that same guess. This tests the slabs, the energies and that rule together, and says nothing of any one energy's accuracy. The simpler comparisons of rates that are given here weren't tested themselves, and neither they nor the methods' agreement should be read as a forecast of whether or where a film grows. Each surface is one small, ideal patch, which is taken to stay as it is. A rate is that of the most reactive site that was found, however scarce, so a face with few such sites can seem as reactive as one with many. Steps, grain boundaries, dirt, later reactions, the precursor's decomposition in the gas and the growth of nuclei are left out, so a ratio of first steps' rates isn't a film's selectivity. This method's transition states missed our check against measurements: r²SCAN+rVV10 put 18 of 19, mostly of small molecules on silicon and metals, lower against the gas than experiments do, and was off by 0.38 eV on average (76% of their mean size, or 3.7 decades in a rate at 250 °C), and rev-vdW-DF2 by 0.30 eV (59%). A second check judged r²SCAN+rVV10's mean errors by pass marks that we fixed beforehand. Its measurements are mostly of small molecules, and its desorptions mostly of weakly bound ones, near 200 K. The 55 free-energy barriers to desorption from metals were 22% off, mostly too high, which passes, but is no better than guessing one value for all (rev-vdW-DF2 was 30% off, mostly too low, and misses). Without Au and Ag r²SCAN+rVV10's error is 32%, which would miss. The 31 on bare oxides and graphite were 18% off, which passes (rev-vdW-DF2 was 29% off, and misses). The 20 prefactors of desorption were 1.5 decades off, mostly too high, which only just passes, but is no better than guessing one value for all. The 16 free-energy barriers to a first reaction on metals were 26% off, mostly too low, which misses (rev-vdW-DF2 was 26% off, mostly too low, and misses). The 14 free-energy barriers to a layer's decomposition on metals were 51% off, mostly too high, which misses, and is no better than guessing one value for all (rev-vdW-DF2 was 50% off, and misses). The worst was four times too high, in a perfect layer that left its fragments no free site, and 3 more layers gave no value. The 10 chances that a precursor reacts at a collision were 4.2 decades off, too high in 8, which misses, and is no better than guessing one value for all (rev-vdW-DF2 was 4.0 decades off, too high in 8, and misses). About half of those references are our estimates from the dose that saturates a face, whereas the calculation is for its best site. The 12 chances that H₂ or CH₄ reacts at a collision with a metal were 1.6 decades off, too high in 12, which passes (rev-vdW-DF2 was 1.0 decades off, too high in 10, and passes). The 43 full layers' densities were 27% off, which misses. On metals the outcome was right for 42 of 43 molecules that react on heating, and 18 of 27 that leave whole, which misses. Another 5 of its slowest cases hadn't ended. No rate was checked for a precursor of Mo, Ru or Hf, on a native oxide, or for any precursor on a layer. The SiO₂ slab isn't in its lowest form. The values here count from the slab as it was prepared, unless they say otherwise.", "definitions": "Energies are electronic ones, in eV, with no zero-point term. A binding energy, a top and a reaction energy count from the surface and the molecule apart, and are negative where they lie lower. A reaction's top is its highest saddle, or what stands in for one, and its products may lie higher still. Its barrier is that top above the whole molecule's bound state, as it's given. No barrier was searched between that state and the gas or a path's start, so the desorption barrier is taken as the binding's size. A reaction's values are those of the site where its path was followed, and its product may lie lower at another. A table of the fastest reaction's rates takes each method's own fastest at each temperature. But on a layer each reaction's way in from the gas was followed too, and gives the top where it's the harder step. A layer's loss counts from the intact layer, with any co-reactant apart. It's that of one of the better-held molecules, so a weaker one may go sooner, and the last ones later. A method that has no value for it is given r²SCAN+rVV10's in the fates. Those and the uptakes are a freshly dosed layer's, before any co-reactant. A star marks what is bound to the surface, and ·H a molecule or ligand that has taken up a hydrogen.", "rates": {"about": "Rates are by transition-state theory, from each named method's energies on r²SCAN+rVV10's structures, with a value for each temperature. The spread is the range of the methods' logarithms. rev-vdW-DF2 and optB88-vdW are close kin, so their agreement shows little. Gases are ideal, with their translation, rigid rotation, symmetry number and spin. Calculated vibrations are r²SCAN+rVV10's harmonic ones, of the whole molecule and of the surface's light atoms that it engages. A small imaginary one counts as real, and any under 50 cm⁻¹ is raised to that. Estimated vibrations come from a rule of ours, which turns a gas's rigid motions into soft vibrations and is fitted to calculated ones, so their prefactors are only typical ones. On 919 calculated states, most of them outside that fit, it misses the free energy's thermal part by 12% on average (about 13-fold in a rate at 280 °C), and by far more with bulky ligands, so it's shifted to match a like calculated state where there is one. For a bulky precursor that is bonded or reacting on an insulator's layer, that shift instead comes from fits of ours to how tightly its structure is held, made on about 4,000 calculated states. With each face left out in turn, they miss those states' thermal part by 5% on average (about threefold in a rate at 250 °C). They're less sure in the most crowded states, and at a top that is no saddle. On a conductor's layer the same fits are used, and are less sure, since they were made on insulators. They're corrected there by half of their mean miss on the clean face, for that precursor or else for others. Every site is taken to cover 0.2 nm², to match the calculated one, to ignore its neighbours and to trap each molecule that strikes it while it's empty. Desorption follows from that by detailed balance. “At once” marks a constant over kT/h, about 10¹³ s⁻¹, where this theory fails and no spread is given. A reaction's rate is how fast an unreacted site is converted for good, if that were its only reaction. A product can fall back until its by-product leaves, or until a further step uses it up, which is assumed to take a second. Only the time that a site spends unreacted is counted, so a rate can exceed that step's. A reaction with no barrier, whose product lies below the bound molecule, is taken straight from the gas, with no wait as that molecule, so its rate is an upper limit. A layer's group that leaves as a molecule counts as lost only once it's in the gas. An H atom that splits off an arriving molecule on a metal is assumed not to return. The rate includes the wait for a molecule, so it can't exceed the collisions, and methods that all reach that limit may still differ on the barrier. Tunnelling, other conformers and a weakly bound molecule's free gliding are left out, so the spread isn't the whole error. These are single steps on an ideal face, and not rates of growth.", "celsius": [150, 250, 350], "pressures_Pa": {"precursor": 10, "inhibitor": 100, "co-reactant": 100}}, "surfaces": {"Ru(0001)": {"is": "bare Ru(0001)", "work_function_eV": {"r²SCAN+rVV10": 5.15}}, "SiO₂": {"is": "amorphous SiO₂ with 4.1 OH per nm²", "note": "This is one patch of 1.5 nm² of one glass, whose sites differ from each other and from other patches'. It has strained small rings, and hollows about 5 Å deep.", "slab's_band_edges_from_the_vacuum_eV": {"r²SCAN+rVV10": {"highest_filled": -8.15, "lowest_empty": -1.93}, "HSE06-D3(BJ)": {"highest_filled": -9.09, "lowest_empty": -1.75}}}}, "precursor_on_the_clean_surfaces": {"Ru(0001)": {"cell": "1.01 nm², 64 atoms before the gas, 3×3 k-points and 540 eV", "whole_molecule": {"held_by": "9 bonds between its C and the face's Ru, 3 bonds between its O and the face's Ru and 3 bonds between its Ru and the face's Ru", "shortest_distances_Å": {"its C to the face's Ru": 2.13, "its O to the face's Ru": 2.13, "its Ru to the face's Ru": 2.76}, "its_most_stretched_bond": "C–O, by 9%", "bader_charge_of_the_bound_molecule_e": -1.48, "binding_energy_eV": {"r²SCAN+rVV10": -4.14, "rev-vdW-DF2": -3.49, "optB88-vdW": -3.22, "spread": "0.92 eV (22%)"}, "vibrations": "calculated", "desorption": {"log10_prefactor_per_second_at_250_C": 20.8, "log10_rate_constant_per_second": {"r²SCAN+rVV10": [-28.4, -19.0, -12.6], "rev-vdW-DF2": [-20.7, -12.7, -7.4], "optB88-vdW": [-17.4, -10.1, -5.1], "spread": [11.0, 8.9, 7.5]}}}, "fastest_reaction_by_r²SCAN+rVV10_at_250_C": {"equation": "Ru(dmbd)(CO)₃ → Ru(dmbd)(CO)₂* + CO*", "doubts": ["Some of these results are doubtful; see the notes after them."], "sort": "scission of its Ru–CO bond", "bader_charge_of_the_gas's_atoms_at_its_end_e": -1.04, "reaction_energy_eV": {"r²SCAN+rVV10": -4.6, "rev-vdW-DF2": -3.95, "optB88-vdW": -3.8, "spread": "0.80 eV (17%)"}, "vibrations": "calculated", "notes_on_the_results": {"doubts": ["No barrier was found on the path to its product, so its rate is an upper limit.", "Its reaction energy is that of a lower form of the product, to which no way was calculated."]}}, "other_reactions": [{"equation": "Ru(dmbd)(CO)₃ → C₉H₉O₃Ru* + H*, by C–H scission", "doubts": ["Some of these results are doubtful; see the notes after them."], "r²SCAN+rVV10": {"reaction_energy_eV": -4.82}, "notes_on_the_results": {"doubts": ["In its product's settled form a further bond (Ru–C) is 43% longer than in the gas, and so has all but parted.", "Its reaction energy is that of a lower form of the product, to which no way was calculated."]}}]}, "SiO₂": "It isn't given here."}, "inhibitor_on_the_clean_surfaces": {"Ru(0001)": {"cell": "1.01 nm², 64 atoms before the gas, 3×3 k-points and 540 eV", "whole_molecule": {"held_by": "1 bond between its O and the face's Ru", "shortest_distances_Å": {"its O to the face's Ru": 2.14}, "bader_charge_of_the_bound_molecule_e": -0.06, "binding_energy_eV": {"r²SCAN+rVV10": -1.78, "rev-vdW-DF2": -1.46, "optB88-vdW": -1.57, "spread": "0.32 eV (18%)"}, "vibrations": "calculated", "desorption": {"log10_prefactor_per_second_at_250_C": 18.9, "log10_rate_constant_per_second": {"r²SCAN+rVV10": [-2.1, 2.0, 4.7], "rev-vdW-DF2": [1.8, 5.1, 7.3], "optB88-vdW": [0.4, 4.0, 6.4], "spread": [3.9, 3.1, 2.6]}}}, "fastest_reaction_by_r²SCAN+rVV10_at_250_C": {"equation": "BuPO₃H₂ → O₂P(OH)Bu* + H*, by O–H scission", "sort": "scission of its O–H bond", "lengths_at_its_top_Å": {"O–H, parting": 1.25}, "bader_charge_of_the_gas's_atoms_at_its_end_e": -0.94, "reaction_energy_eV": {"r²SCAN+rVV10": -2.9, "rev-vdW-DF2": -2.42, "optB88-vdW": -2.52, "spread": "0.48 eV (17%)"}, "vibrations": "calculated", "log10_prefactor_per_second_at_250_C": 12.6}, "other_reactions": [{"equation": "BuPO₃H₂ → C₄H₁₀O₃P* + H*, by C–H scission", "doubts": ["Some of these results are doubtful; see the notes after them."], "r²SCAN+rVV10": {"reaction_energy_eV": -2.25}, "notes_on_the_results": {"doubts": ["On its path the molecule comes near its periodic image, so the values include that contact.", "Its reaction energy is that of a lower form of the product, to which no way was calculated."]}}]}, "SiO₂": {"cell": "1.45 nm², 101 atoms before the gas, 1×1 k-points and 540 eV", "whole_molecule": {"held_by": "2 hydrogen bonds between its O and the face's H and 2 hydrogen bonds between its H and the face's O", "shortest_distances_Å": {"its O to the face's H": 1.61, "its H to the face's O": 1.77}, "bader_charge_of_the_bound_molecule_e": 0.02, "binding_energy_eV": {"r²SCAN+rVV10": -1.62, "rev-vdW-DF2": -1.52, "optB88-vdW": -1.73, "HSE06-D3(BJ)": -1.7, "ωB97M-V": -1.57, "spread": "0.21 eV (13%)"}, "vibrations": "calculated", "desorption": {"log10_prefactor_per_second_at_250_C": 20.7, "log10_rate_constant_per_second": {"r²SCAN+rVV10": [2.3, 5.8, 8.2], "rev-vdW-DF2": [3.5, 6.8, 9.0], "optB88-vdW": [1.0, 4.8, 7.3], "HSE06-D3(BJ)": [1.3, 5.0, 7.5], "ωB97M-V": [2.9, 6.3, 8.6], "spread": [2.5, 2.0, 1.7]}}}, "fastest_reaction_by_r²SCAN+rVV10_at_250_C": {"equation": "OH* + BuPO₃H₂ → O₂P(OH)Bu* + H₂O", "sort": "condensation of its O–H with the face's O–H group", "lengths_at_its_top_Å": {"O–H, parting": 1.57, "Si–O, parting": 2.0, "H–O, forming": 1.0, "Si–O, forming": 1.71}, "reaction_energy_with_the_by_product_in_the_gas_eV": {"r²SCAN+rVV10": -0.85, "rev-vdW-DF2": -0.8, "optB88-vdW": -0.96, "HSE06-D3(BJ)": -0.97, "ωB97M-V": -0.88, "spread": "0.17 eV (20%)"}, "the_same_with_the_product_settled_to_a_lower_form_which_the_rates_do_not_use_eV": {"r²SCAN+rVV10": -1.06, "rev-vdW-DF2": -1.01, "optB88-vdW": -1.19, "HSE06-D3(BJ)": -1.18, "ωB97M-V": -1.04, "spread": "0.18 eV (17%)"}, "desorption_barrier_of_the_by_product_eV": {"r²SCAN+rVV10": 0.46, "rev-vdW-DF2": 0.36, "optB88-vdW": 0.41, "HSE06-D3(BJ)": 0.38, "ωB97M-V": 0.41, "spread": "0.10 eV (22%)"}, "vibrations": "calculated", "log10_prefactor_per_second_at_250_C": 12.1}, "other_reactions": [{"equation": "BuPO₃H₂ → O₂P(OH)Bu* + H*, by O–H scission, opening one of the face's Si–O bonds", "doubts": ["Some of these results are doubtful; see the notes after them."], "r²SCAN+rVV10": {"reaction_energy_eV": -1.45}, "notes_on_the_results": {"doubts": ["At 250 °C its product mostly falls back.", "Its top has no imaginary vibration among the atoms that were moved, so it's very flat, or needs more of the face to move.", "Its reaction energy is that of a lower form of the product, to which no way was calculated."]}}]}}, "inhibitor_layers": {"Ru(0001)": {"form": "a layer of PC₄H₁₀O₃ from BuPO₃H₂, held by O–Ru bonds (BuPO₃H₂ → PC₄H₁₀O₃* + ½ H₂)", "molecules_in_the_cell": 9, "molecules_per_nm2": 5.7, "height_Å": 8.9, "bonds_to_the_face": {"O–Ru": {"for_each_molecule": 2.3, "mean_Å": 2.16}}, "share_of_the_face_hidden_from_above": 1.0, "widest_opening_from_above_Å": 0.0, "widest_opening_with_one_missing_Å": 2.2, "energy_of_adding_the_first_eV": {"r²SCAN+rVV10": -2.27, "rev-vdW-DF2": -1.89, "optB88-vdW": -2.03, "spread": "0.38 eV (17%)"}, "loss_by_heat": {"equation": "2 PC₄H₁₀O₃* → P₂C₈H₁₈O₅* + H₂O*", "doubts": ["An acid's layer on a metal may also decompose by C–H scission, which wasn't searched, and so may go far sooner than this.", "Some of these results are doubtful; see the notes after them."], "vibrations": "calculated and estimated", "notes_on_the_results": {"doubts": ["By r²SCAN+rVV10 at 250 °C its product mostly falls back, so its rate of crossing is an upper limit on its decomposing by this path.", "Bonds other than its own changed too, and the energies include that.", "In 2 PC₄H₁₀O₃* → P₂C₈H₁₈O₅* + H₂O* nothing was followed to the gas. Its products lie where the path ended, which may be far above their lowest places. So the molecule may decompose nearly as fast as it crosses that top."]}}}, "SiO₂": {"form": "a layer of PC₄H₁₀O₃ from BuPO₃H₂, held by O–Si bonds, in place of some of the face's OH (BuPO₃H₂ + OH* → PC₄H₁₀O₃* + H₂O)", "molecules_in_the_cell": 5, "molecules_per_nm2": 3.4, "height_Å": 6.0, "bonds_to_the_face": {"O–Si": {"for_each_molecule": 1.0, "mean_Å": 1.62}}, "hydrogen_bonds": {"the face's O–H to its O": {"for_each_molecule": 0.2, "mean_Å": 1.59}, "its O–H to the face's O": {"for_each_molecule": 0.2, "mean_Å": 1.89}}, "share_of_the_face_hidden_from_above": 0.88, "widest_opening_from_above_Å": 2.2, "widest_opening_with_one_missing_Å": 2.9, "face's_protons_left_in_the_cell": {"O–H": 1}, "energy_of_adding_the_first_eV": {"r²SCAN+rVV10": -1.03, "rev-vdW-DF2": -1.0, "optB88-vdW": -1.17, "HSE06-D3(BJ)": -1.16, "ωB97M-V": -1.01, "spread": "0.17 eV (17%)"}, "loss_by_heat": {"equation": "C₄H₁₀O₃P* + H* → BuPO₃H₂", "doubts": ["Some of these results are doubtful; see the notes after them."], "note": "In r²SCAN+rVV10 its top is crossed far faster than this, and the rate is set by the escape of what leaves.", "reaction_energy_with_the_by_product_in_the_gas_eV": {"r²SCAN+rVV10": 3.76, "rev-vdW-DF2": 3.46, "optB88-vdW": 3.73, "HSE06-D3(BJ)": 3.72, "ωB97M-V": 3.72, "spread": "0.30 eV (8%)"}, "vibrations": "calculated", "notes_on_the_results": {"doubts": ["The layer is crowded, in that its weakest molecule gains 0.4 eV less than a lone one in r²SCAN+rVV10. Any one molecule's loss can relieve that, so a fast loss may only thin the layer.", "At the end of the path of C₄H₁₀O₃P* + H* → BuPO₃H₂, what should leave has given a proton away, and is still bonded to the face's Si. So that state isn't the equation's products, and no energy is given for those on the surface."]}}, "loss_by_H₂": {"equation": "C₄H₁₀O₃P* + H₂ → BuPO₃H₂ + H*", "doubts": ["Some of these results are doubtful; see the notes after them."], "vibrations": "calculated", "notes_on_the_results": {"doubts": ["The layer is crowded, in that its weakest molecule gains 0.4 eV less than a lone one in r²SCAN+rVV10. Any one molecule's loss can relieve that, so a fast loss may only thin the layer."]}}}}, "precursor_on_a_full_layer": {"Ru(0001)": {"cell": "1.57 nm², with 262 atoms in the slab and its layer, 2×2 k-points and a cutoff of 540 eV", "whole_molecule": {"held_by": "no bond or hydrogen bond, going by distances", "shortest_distances_Å": {"its H to an inhibitor's H": 2.22}, "height_of_its_Ru_above_the_undisturbed_layer's_highest_heavy_atom_Å": 2.5, "bader_charge_of_the_bound_molecule_e": 0.0, "binding_energy_eV": {"r²SCAN+rVV10": -0.49, "rev-vdW-DF2": -0.44, "optB88-vdW": -0.68, "spread": "0.24 eV (49%)"}, "vibrations": "estimated", "desorption": {"log10_rate_constant_per_second": {"r²SCAN+rVV10": [12.6, "at once", "at once"], "rev-vdW-DF2": ["at once", "at once", "at once"], "optB88-vdW": [10.4, 12.0, 13.0]}}}, "notes_on_the_results": {"doubts": ["The search met a form of the layer that lies 0.36 eV below the one that it was given, and its energies count from that."]}}, "SiO₂": {"cell": "1.45 nm², with 181 atoms in the slab and its layer, 1×1 k-points and a cutoff of 540 eV", "whole_molecule": {"held_by": "no bond or hydrogen bond, going by distances", "shortest_distances_Å": {"its H to an inhibitor's O": 2.5}, "height_of_its_Ru_above_the_undisturbed_layer's_highest_heavy_atom_Å": 0.5, "bader_charge_of_the_bound_molecule_e": 0.0, "binding_energy_eV": {"r²SCAN+rVV10": -0.73, "rev-vdW-DF2": -0.68, "optB88-vdW": -1.0, "HSE06-D3(BJ)": -0.76, "ωB97M-V": -0.83, "spread": "0.32 eV (44%)"}, "vibrations": "estimated", "desorption": {"log10_rate_constant_per_second": {"r²SCAN+rVV10": [12.3, "at once", "at once"], "rev-vdW-DF2": ["at once", "at once", "at once"], "optB88-vdW": [9.2, 11.0, 12.1], "HSE06-D3(BJ)": [12.0, "at once", "at once"], "ωB97M-V": [11.2, 12.6, "at once"]}}}, "fastest_reaction_by_r²SCAN+rVV10_at_250_C": {"equation": "[C₄H₁₀O₃P]* + Ru(dmbd)(CO)₃ → [C₄H₁₀O₃P]Ru(dmbd)(CO)₂* + CO, where the inhibitor's group is in square brackets", "doubts": ["Some of these results are doubtful; see the notes after them."], "sort": "an attack at a lone pair of the inhibitor's O", "lengths_at_its_top_Å": {"Ru–C, parting": 2.64, "Ru–O, forming": 2.64}, "reaction_energy_with_the_by_product_in_the_gas_eV": {"r²SCAN+rVV10": 0.82, "rev-vdW-DF2": 0.96, "optB88-vdW": 0.53, "HSE06-D3(BJ)": 0.82, "ωB97M-V": 0.39, "spread": "0.57 eV (70%)"}, "desorption_barrier_of_the_by_product_eV": {"r²SCAN+rVV10": 0.16, "rev-vdW-DF2": 0.15, "optB88-vdW": 0.22, "HSE06-D3(BJ)": 0.16, "ωB97M-V": 0.16, "spread": "0.07 eV (44%)"}, "vibrations": "calculated and estimated", "log10_prefactor_per_second_at_250_C": 13.6, "notes_on_the_results": {"doubts": ["Its saddle wasn't followed down to the reactants and the products."]}}}}, "precursor_on_a_layer_with_one_molecule_missing": {"Ru(0001)": {"cell": "1.57 nm², with 244 atoms in the slab and its layer, 2×2 k-points and a cutoff of 540 eV", "whole_molecule": {"held_by": "no bond or hydrogen bond, going by distances", "shortest_distances_Å": {"its H to an inhibitor's H": 2.07}, "height_of_its_Ru_above_the_undisturbed_layer's_highest_heavy_atom_Å": 1.8, "bader_charge_of_the_bound_molecule_e": -0.01, "binding_energy_eV": {"r²SCAN+rVV10": -0.45, "rev-vdW-DF2": -0.36, "optB88-vdW": -0.62, "spread": "0.26 eV (58%)"}, "vibrations": "estimated", "desorption": {"log10_rate_constant_per_second": {"r²SCAN+rVV10": ["at once", "at once", "at once"], "rev-vdW-DF2": ["at once", "at once", "at once"], "optB88-vdW": [12.3, "at once", "at once"]}}}, "fastest_reaction_by_r²SCAN+rVV10_at_250_C": {"equation": "[C₄H₁₁O₃P]* + Ru(dmbd)(CO)₃ → [C₄H₁₁O₃P]Ru(dmbd)(CO)₂* + CO, where the inhibitor's group is in square brackets", "doubts": ["Its way in between the inhibitors wasn't followed all the way from the gas, and may have a higher point."], "sort": "an attack at a lone pair of the inhibitor's O", "lengths_at_its_top_Å": {"Ru–C, parting": 2.91, "Ru–O, forming": 2.35}, "vibrations": "estimated", "log10_prefactor_per_second_at_250_C": 10.5, "notes_on_the_results": {"doubts": ["The search met a form of the layer that lies 0.59 eV below the one that it was given, and its energies count from that."]}}, "notes_on_the_results": {"doubts": ["The search met a form of the layer that lies 0.59 eV below the one that it was given, and its energies count from that."]}}}, "comparison": {"about": "These are calculated steps on ideal slabs, and no forecast of whether or where a film grows, even where the methods agree. A rule that we built on such steps called 22 of 50 published cases of selective deposition rightly (44%), where always saying “no selectivity” gets 25. What follows comes from the same states as the rates above. The precursor's uptake is how often an empty site gains it for at least a second. Where the bound molecule stays that long, every collision is assumed to count, less any that a calculated saddle before that state turns back. Otherwise it's the collisions times the chance of its likeliest reaction that leaves its central atom there. It has a range where a product can fall back or carry that atom off, or where the whole molecule, if it ignored its neighbours, would fill most sites but leaves within a second, as the further step that uses that state up takes a second or no time. Where r²SCAN+rVV10 has a by-product leave within that second, its calculated exit is the further step, and gives no range. By our own criterion the inhibitor stays where a lone molecule takes the layer's form within 100 s at 100 Pa, and then can't return to the gas within a second. A form that loses an H to a metal, or an acidic one to a bare metallic nitride's N or a metal's adsorbed O (whose hop to the metal is assumed), stays instead unless it's over 0.2 eV uphill in free energy, with that H adsorbed or gone as H₂ at 0.1 Pa, and always where we lack the H's energy. The layer is then taken to be complete, unless heat removes one of its molecules, or takes one over the top of a scission on a metal (other than a β hydrogen's), within a second, which may only thin it, and the precursor then has no rate. Nor has it where a form that wouldn't last crosses such a top, or loses one of two fragments other than H, sooner than it returns to the gas. Otherwise, where no form stays the surface is taken to be clean, though a few molecules may still break there, and where only another form does, whose layer wasn't calculated, the precursor has no rate. A layer is full by our own cut-off on what a further molecule gains, and a missing molecule's site is as it was before the inhibitor came. Further bonds, cross-links and reactions of a molecule's leftover ligands are left out, and only a few sorts of loss were searched. A form that has given off a by-product is assumed not to return, though on a hydroxylated oxide it might, by taking a neighbouring OH's proton.", "the_inhibitor's_fate": {"Ru(0001)": {"note": "These leave out a possible way of decomposing, which wasn't searched.", "rev-vdW-DF2": ["stays", "stays", "thins or decomposes"], "optB88-vdW": ["stays", "stays", "thins or decomposes"]}, "SiO₂": {"r²SCAN+rVV10": ["stays", "stays", "stays"], "rev-vdW-DF2": ["stays", "stays", "stays"], "optB88-vdW": ["stays", "stays", "stays"], "HSE06-D3(BJ)": ["stays", "stays", "stays"], "ωB97M-V": ["stays", "stays", "stays"]}}, "at_250_C": {"the inhibitor": "By r²SCAN+rVV10, on Ru(0001) the inhibitor stays, and on SiO₂ it stays. On Ru(0001) the layer may decompose far sooner than calculated, by a scission that wasn't searched. On Ru(0001) no rate is given for the layer's loss by H₂. The film's own surface is like Ru(0001), so in this model further doses of the inhibitor would fare on the film as they do there."}}, "run_times": {"about": "Measured hours of all the calculations that this pair draws on, most of which other records share. A card is a GPU.", "programs": ["dft", "dft", "PET-MAD-S 1.6.0", "dft-python", "simple-dftd3 1.7"], "r²SCAN+rVV10": {"core_hours": 2456.7, "card_hours": 0.08}, "rev-vdW-DF2": {"core_hours": 375.27}, "optB88-vdW": {"core_hours": 324.12}, "HSE06-D3(BJ)": {"core_hours": 43.79, "card_hours": 0.16}, "ωB97M-V": {"core_hours": 181.36, "card_hours": 0.31}, "searches, and other runs": {"core_hours": 1563.9, "card_hours": 0.28}}}